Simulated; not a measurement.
{"formula": "LiNbSe2", "space_group": "P6_3/mmc", "property": "spin–orbit splittings at the band edges", "method": {"name": "r²SCAN with spin–orbit coupling", "program": "dft", "known_error": "In our tests on 11 semiconductors with no atom heavier than tellurium, r²SCAN's split-off energies were typically 5% under the measured ones (in Carrier and Wei, arXiv:cond-mat/0403409), while its gaps are usually too narrow, and its spin splittings have had only one test against measurement (Sakano et al., arXiv:1205.3005)."}, "notes": ["The bands, and so the gap, were made self-consistent with spin–orbit coupling, with no atom moved.", "The crystal has an inversion, which with time reversal keeps every level twofold, so no band's spins are split.", "Coordinates of k are in the reciprocal axes of the conventional cell."], "values": {"r²SCAN_gap_without_the_coupling_eV": 0.74, "r²SCAN_gap_with_the_coupling_eV": 0.73, "valence_top_at": "Γ", "conduction_bottom_at": "near k = (0.18, 0.18, 0)", "valence_spin_splitting_meV": 0, "valence_spin_splitting_coefficient_α_eV_Å": 0, "conduction_spin_splitting_meV": 0, "conduction_spin_splitting_coefficient_α_eV_Å": 0}, "structure": {"cell": {"a": 3.524, "c": 13.556}, "sites": [["Li", "2a", 0, 0, 0], ["Nb", "2b", 0, 0, 0.25], ["Se", "4f", "1/3", "2/3", 0.1277]], "relaxed_in": "r²SCAN", "starting_structure": "a calculated one from the Materials Project"}, "ground_state": {"method": "r²SCAN", "program": "dft", "energy_above_hull_meV_per_atom": 0, "magnetic_order": "none"}, "notes_on_the_results": {"notes": ["Without the coupling, neither edge is a threefold level that lies clear of the other bands, so no split-off energy is given.", "The remaining notes are on the crystal's structure and ground state.", "At its size, the gap in r²SCAN is typically 20 to 40% too narrow, by our tests, and can be under half the real one."]}, "run_times": {"this_property": ["r²SCAN+SOC single point with band energies (8 atoms, 128 k-points, with a search for the band edges over many further k-points): 6 s on 16 vCPUs (AMD EPYC)."]}}